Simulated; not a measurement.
{"formula": "MgZrRh2", "space_group": "P4/mmm", "property": "Bader charges", "method": {"name": "r²SCAN, with Bader's analysis of the density", "program": "our DFT code", "known_error": "In our tests on over 100 crystals, our DFT code's and VASP's mean charges of an element differed by 0.01 e in the median, and by about 0.3 e at most, in perchlorates, where our DFT code's match a calculation with all the electrons."}, "notes": ["A Bader charge is not an oxidation state: in a salt it's usually smaller, and in an alloy it also counts how the atoms share the space.", "Our own script averages the atoms' charges, and gives any maximum of the density on a bond between two like atoms of a non-metal or metalloid to those atoms.", "Electrons between the atoms, as in an electride, count as an atom's unless the density has a maximum there."], "structure": {"cell": {"a": 4.412, "c": 3.307}, "sites": [["Mg", "1a", 0, 0, 0], ["Zr", "1c", 0.5, 0.5, 0], ["Rh", "2e", 0, 0.5, 0.5]], "relaxed_in": "r²SCAN", "starting_structure": "a calculated one from the Open Quantum Materials Database"}, "values": {"mean_charges_e": {"Mg": 1.59, "Zr": 1.61, "Rh": -1.6}, "mean_basin_volumes_Å3": {"Mg": 5.2, "Zr": 12.9, "Rh": 23.1}}, "ground_state": {"method": "r²SCAN", "program": "our DFT code", "energy_above_hull_meV_per_atom": 21, "magnetic_order": "none"}, "notes_on_the_results": {"notes": ["The remaining notes are on the crystal's structure and ground state.", "The crystal lies 21 meV per atom above another structure of this formula, one from the Materials Project in space group Fm-3m."]}, "run_times": {"this_property": ["Our DFT code, r²SCAN single point with Bader charges (4 atoms, 3,146 k-points): 28 s on 4 vCPUs (Intel Xeon)."]}}